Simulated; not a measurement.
{"formula": "Fe4Ge", "space_group": "I4/m", "property": "electric field gradients and quadrupole couplings", "method": {"name": "r²SCAN", "program": "dft", "known_error": "In our tests on 74 crystals, none a known magnet or with a U, 83 quadrupole couplings lay typically 10% from the measured ones, but small ones can be far off, and in four salts with nearly degenerate d orbitals Fe's Mössbauer splittings were mostly 1.6 to 3 times too large."}, "notes": ["The gradients are for atoms at rest. Vzz is the tensor's principal value of largest size. A coupling is the size of eQVzz/h, for the isotope's tabulated quadrupole moment Q (Stone, IAEA, INDC(NDS)-0833, 2021).", "The gradients are those of the magnetic state, whose order, uneven filling of the orbitals or slight distortion can give a site a gradient or an asymmetry that the structure's symmetry forbids. Where it makes a site's atoms differ, the largest is given. An NQR line leaves out the hyperfine field of that order, which would split it.", "The remaining notes are on the crystal's structure and ground state.", "r²SCAN puts the magnetic metals Cr, Fe and Co too low in energy beside many of their compounds, so one that has been made can seem unstable, most of all where that element is among its competing phases.", "r²SCAN can give a metal moments that are too large, or that the real one lacks, and can choose the wrong order."], "caution": "Some of these results are doubtful; see the notes after them.", "values": {"sites": {"Fe": {"Vzz_1e21_V_per_m2": -3.69, "asymmetry": 0.79}, "Ge": {"Vzz_1e21_V_per_m2": 4.13, "asymmetry": 0.0, "Vzz_axis": "along c", "isotope": "73Ge", "quadrupole_coupling_size_MHz": 19.6, "highest_NQR_line_MHz": 3.27}}}, "structure": {"cell": {"a": 6.333, "c": 3.029}, "sites": [["Fe", "8h", 0.1934, 0.3941, 0], ["Ge", "2a", 0, 0, 0]], "relaxed_in": "r²SCAN", "starting_structure": "a calculated one from the Alexandria database"}, "ground_state": {"method": "r²SCAN", "program": "dft", "energy_above_hull_meV_per_atom": 36, "magnetic_order": "ferromagnetic"}, "notes_on_the_results": {"notes": ["By Löwdin's projections, Ge's p orbital along the axis of Vzz holds 1.00 electrons, and the two across it 1.18 each on average. These counts move charge from anions to cations, so they compare only between sites with like neighbours, and to about 0.03 electron. In our tests an imbalance of under 0.2 electron followed the gradient poorly.", "At Fe, a coarser mesh of k-points may change the gradient by up to a quarter, or by 0.04 × 10²¹ V/m² where it is small.", "The remaining notes are on the crystal's structure and ground state.", "Another structure of this formula, one built by analogy with a form of Pd₄Ge, in space group P-1, lies 31 meV per atom below the crystal."]}, "run_times": {"this_property": ["r²SCAN single point with electric field gradients, 2 runs (5 atoms, spin-polarised): 25 s (3,000 k-points) and 42 s (6,591 k-points) on 16 vCPUs (AMD EPYC).", "r²SCAN single point (5 atoms, 1,536 k-points, spin-polarised): 67 s on 4 vCPUs (AMD EPYC).", "Together these used 22 vCPU-minutes."]}}